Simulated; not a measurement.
{"formula": "GaTe", "space_group": "Fm-3m", "property": "surface energy and work function", "of": {"face": "(1 1 0)", "termination": "GaTe, with GaTe at 2.07 Å beneath it as cut"}, "method": {"name": "r²SCAN on a slab", "program": "dft", "known_error": "In our r²SCAN tests, work functions were 0.2 eV too low on average and up to 0.7 (37 faces of 16 crystals), and five elements' mean surface energies within 21% of measurement; compounds' are untested."}, "notes": ["The surface stress is rough: in our test on one face of a metal, it went from 0.8 to 1.9 N/m with the mesh and the thickness.", "The cut breaks 16.5 Ga–Te (2.93 Å) bonds per nm², for the two new faces together.", "The slab is bare and stoichiometric. A learned potential (PET-OMat) chose its cut and starting positions, from which r²SCAN relaxed it. A reconstruction may have been missed, and no other thickness was tried.", "The values leave out spin–orbit coupling."], "caution": "Some of these results are doubtful; see the notes after them.", "values": {"surface_energy_J_per_m2": 0.28, "work_function_eV": 4.65, "tensile_surface_stress_averaged_over_directions_N_per_m": 1.3, "outer_atoms_move_out_from_slab_middle_A": {"Ga": {"least": -0.51, "greatest": 0.29}, "Te": 0.39}}, "structure": {"cell": {"a": 5.859}, "sites": [["Ga", "4a", 0, 0, 0], ["Te", "4b", 0.5, 0.5, 0.5]], "relaxed_in": "r²SCAN", "starting_structure": "a calculated one from the Materials Cloud three-dimensional crystals database, as copied in the data set Massive Atomic Diversity", "slab": {"atoms": 32, "thickness_A": 16.6, "surface_cell": {"a": 7.18, "b": 7.18, "gamma": 70.5}}}, "ground_state": {"method": "r²SCAN", "program": "dft", "energy_above_hull_meV_per_atom": 229, "magnetic_order": "none"}, "notes_on_the_results": {"notes": ["Relaxing doubles the face's cell.", "The atoms of so soft a crystal can stay where the learned potential left them, with forces under the limit, so the outer atoms' moves are unsure.", "Another cut of this face gives 0.35 J/m².", "The remaining notes are on the crystal's structure and ground state.", "The crystal lies 229 meV per atom above another structure of this formula, a measured one (COD 2107252) in space group C2/m."]}, "run_times": {"this_property": ["The learned potential PET-OMat, first guess at the structure, which DFT may not use (2 atoms): 9 s on 4 vCPUs (AMD EPYC).", "The learned potential PET-OMat, screening and relaxations of candidate slabs, 3 runs (at most 112 atoms): from 16 s (1 face) to 2.6 min (7 faces) on 16 vCPUs, summing to 3.5 min.", "r²SCAN relaxation in a fixed cell, 4 runs (cell with vacuum, 5 steps): from 9 s (10 atoms, 81 k-points) to 46 s (32 atoms, 36 k-points) on 16 vCPUs (AMD EPYC), summing to 1.9 min.", "r²SCAN single point, 3 runs (cell with vacuum): from 19 s (10 atoms, 196 k-points) to 48 s (32 atoms, 70 k-points) on 16 vCPUs (AMD EPYC), summing to 1.8 min.", "r²SCAN single point, 5 runs: from 19 s (2 atoms, 3,920 k-points) to 62 s (4 atoms, 2,240 k-points) on 4 vCPUs (AMD EPYC), summing to 2.6 min.", "Together these used 2.1 vCPU-hours.", "These runs were for 4 cuts of its faces together."]}}